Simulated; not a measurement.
{"series": "A metal's adatom takes a ligand from the terrace and desorbs (the metal and its face: Cu on Cu(100); the element that it takes: Cl; its other ligands, which are O atoms: 0; the atoms of that element on the cell's terrace: 1)", "what_changes": "the atoms of that element that it already has", "about": "These values are gathered from the members' own records, and the series may have further members that aren't given here. A pair of members is compared in the methods that have both. The methods disagree on it if two put it in opposite orders, each by more than any stated margin, and it's otherwise too close to tell if one is within that margin. Signs are counted likewise. A percentage is null where the mean size is within the margin. Agreement between methods doesn't show that they're right.", "quantities": [{"quantity": "the barrier to the ligand's uptake, from the lowest earlier minimum, in eV", "methods_and_checks": ["Plane-wave PAW DFT on slabs in the DFT code, with no zero-point terms. A learned potential proposed the structures, r²SCAN+rVV10 converged them, and any other method is a single point on those. This sort of step hasn't been checked against measurements. In a related check of 14 measured bonds of H, O, Cl and I atoms to metals, r²SCAN+rVV10 overbound by a mean 12% (28% in the four with a halogen), where RPBE erred by 5%. RPBE has no dispersion term, so can put a state that dispersion binds, as it does a large adsorbed molecule, far too high. The methods' agreement is therefore also counted without it. Each member's path starts from just one arrangement. So a difference of several tenths of an eV, or as much as a barrier itself, may only reflect the side from which the ligand comes, or a missed path."], "members": [{"member": "0", "note": "The barrier counts from before a move of 2.6 Å to the path's start, whose own saddle wasn't located.", "r²SCAN+rVV10": 0.23, "rev-vdW-DF2": 0.21, "RPBE": 0.19}, {"member": "1", "note": "Its own record lists a doubt. The barrier counts from before a move of 2.7 Å to the path's start, whose own saddle wasn't located. ", "r²SCAN+rVV10": 0.18, "rev-vdW-DF2": 0.16, "RPBE": 0.15}], "agreement": {"margin": 0.03, "all methods but RPBE": {"on_each_member's_sign": {"agree": 2, "disagree": 0}, "on_each_pair's_order": {"agree": 1, "disagree": 0}}, "all methods": {"on_each_member's_sign": {"agree": 2, "disagree": 0}, "on_each_pair's_order": {"agree": 1, "disagree": 0}}, "rev-vdW-DF2 against r²SCAN+rVV10": {"on_each_member's_sign": {"agree": 2, "disagree": 0}, "on_each_pair's_order": {"agree": 1, "disagree": 0}, "mean_difference": -0.02, "mean_absolute_difference_as_percent_of_the_mean_size": 9.8, "mean_absolute_difference_in_changes_between_members_as_percent_of_their_mean_size": 0.0}, "RPBE against r²SCAN+rVV10": {"on_each_member's_sign": {"agree": 2, "disagree": 0}, "on_each_pair's_order": {"agree": 1, "disagree": 0}, "mean_difference": -0.035, "mean_absolute_difference_as_percent_of_the_mean_size": 17.1, "mean_absolute_difference_in_changes_between_members_as_percent_of_their_mean_size": 20.0}}}, {"quantity": "the reaction energy of the ligand's uptake, to the lowest adsorbed product found, in eV", "methods_and_checks": ["Plane-wave PAW DFT on slabs in the DFT code, with no zero-point terms. A learned potential proposed the structures, r²SCAN+rVV10 converged them, and any other method is a single point on those. This sort of step hasn't been checked against measurements. In a related check of 14 measured bonds of H, O, Cl and I atoms to metals, r²SCAN+rVV10 overbound by a mean 12% (28% in the four with a halogen), where RPBE erred by 5%. RPBE has no dispersion term, so can put a state that dispersion binds, as it does a large adsorbed molecule, far too high. The methods' agreement is therefore also counted without it."], "members": [{"member": "0", "r²SCAN+rVV10": 0.15, "rev-vdW-DF2": 0.11, "RPBE": -0.01}, {"member": "1", "note": "Its own record lists a doubt.", "r²SCAN+rVV10": 0.05, "rev-vdW-DF2": -0.02, "RPBE": -0.14}], "agreement": {"margin": 0.03, "all methods but RPBE": {"on_each_member's_sign": {"agree": 1, "disagree": 0, "too_close_to_tell": 1}, "on_each_pair's_order": {"agree": 1, "disagree": 0}}, "all methods": {"on_each_member's_sign": {"agree": 0, "disagree": 1, "too_close_to_tell": 1}, "on_each_pair's_order": {"agree": 1, "disagree": 0}}, "rev-vdW-DF2 against r²SCAN+rVV10": {"on_each_member's_sign": {"agree": 1, "disagree": 0, "too_close_to_tell": 1}, "on_each_pair's_order": {"agree": 1, "disagree": 0}, "mean_difference": -0.055, "mean_absolute_difference_as_percent_of_the_mean_size": 55.0, "mean_absolute_difference_in_changes_between_members_as_percent_of_their_mean_size": 30.0}, "RPBE against r²SCAN+rVV10": {"on_each_member's_sign": {"agree": 0, "disagree": 1, "too_close_to_tell": 1}, "on_each_pair's_order": {"agree": 1, "disagree": 0}, "mean_difference": -0.175, "mean_absolute_difference_as_percent_of_the_mean_size": 175.0, "mean_absolute_difference_in_changes_between_members_as_percent_of_their_mean_size": 30.0}}}, {"quantity": "the desorption energy of the lowest adsorbed product found, in eV", "methods_and_checks": ["Plane-wave PAW DFT on slabs in the DFT code, with no zero-point terms. A learned potential proposed the structures, r²SCAN+rVV10 converged them, and any other method is a single point on those. This sort of step hasn't been checked against measurements. In a related check of 14 measured bonds of H, O, Cl and I atoms to metals, r²SCAN+rVV10 overbound by a mean 12% (28% in the four with a halogen), where RPBE erred by 5%. RPBE has no dispersion term, so can put a state that dispersion binds, as it does a large adsorbed molecule, far too high. The methods' agreement is therefore also counted without it."], "members": [{"member": "0", "r²SCAN+rVV10": 3.25, "rev-vdW-DF2": 2.69, "RPBE": 1.92}, {"member": "1", "note": "Its own record lists a doubt.", "r²SCAN+rVV10": 3.79, "rev-vdW-DF2": 3.25, "RPBE": 2.21}], "agreement": {"margin": 0.03, "all methods but RPBE": {"on_each_member's_sign": {"agree": 2, "disagree": 0}, "on_each_pair's_order": {"agree": 1, "disagree": 0}}, "all methods": {"on_each_member's_sign": {"agree": 2, "disagree": 0}, "on_each_pair's_order": {"agree": 1, "disagree": 0}}, "rev-vdW-DF2 against r²SCAN+rVV10": {"on_each_member's_sign": {"agree": 2, "disagree": 0}, "on_each_pair's_order": {"agree": 1, "disagree": 0}, "mean_difference": -0.55, "mean_absolute_difference_as_percent_of_the_mean_size": 15.6, "mean_absolute_difference_in_changes_between_members_as_percent_of_their_mean_size": 3.7}, "RPBE against r²SCAN+rVV10": {"on_each_member's_sign": {"agree": 2, "disagree": 0}, "on_each_pair's_order": {"agree": 1, "disagree": 0}, "mean_difference": -1.46, "mean_absolute_difference_as_percent_of_the_mean_size": 41.3, "mean_absolute_difference_in_changes_between_members_as_percent_of_their_mean_size": 46.3}}}, {"quantity": "the reaction energy, to the product in the gas, in eV", "methods_and_checks": ["Plane-wave PAW DFT on slabs in the DFT code, with no zero-point terms. A learned potential proposed the structures, r²SCAN+rVV10 converged them, and any other method is a single point on those. This sort of step hasn't been checked against measurements. In a related check of 14 measured bonds of H, O, Cl and I atoms to metals, r²SCAN+rVV10 overbound by a mean 12% (28% in the four with a halogen), where RPBE erred by 5%. RPBE has no dispersion term, so can put a state that dispersion binds, as it does a large adsorbed molecule, far too high. The methods' agreement is therefore also counted without it."], "members": [{"member": "0", "r²SCAN+rVV10": 3.4, "rev-vdW-DF2": 2.81, "RPBE": 1.91}, {"member": "1", "note": "Its own record lists a doubt.", "r²SCAN+rVV10": 3.84, "rev-vdW-DF2": 3.22, "RPBE": 2.06}], "agreement": {"margin": 0.03, "all methods but RPBE": {"on_each_member's_sign": {"agree": 2, "disagree": 0}, "on_each_pair's_order": {"agree": 1, "disagree": 0}}, "all methods": {"on_each_member's_sign": {"agree": 2, "disagree": 0}, "on_each_pair's_order": {"agree": 1, "disagree": 0}}, "rev-vdW-DF2 against r²SCAN+rVV10": {"on_each_member's_sign": {"agree": 2, "disagree": 0}, "on_each_pair's_order": {"agree": 1, "disagree": 0}, "mean_difference": -0.605, "mean_absolute_difference_as_percent_of_the_mean_size": 16.7, "mean_absolute_difference_in_changes_between_members_as_percent_of_their_mean_size": 6.8}, "RPBE against r²SCAN+rVV10": {"on_each_member's_sign": {"agree": 2, "disagree": 0}, "on_each_pair's_order": {"agree": 1, "disagree": 0}, "mean_difference": -1.63, "mean_absolute_difference_as_percent_of_the_mean_size": 45.2, "mean_absolute_difference_in_changes_between_members_as_percent_of_their_mean_size": 65.9}}}]}